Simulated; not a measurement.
{"formula": "La2YRhO6", "space_group": "P2_1/c", "property": "point defect", "of": {"defect": "Rh on Y's site"}, "method": {"name": "r²SCAN supercell at one k-point, searched from several starting structures in PBEsol, corrected for its size, and set against HSE06's band edges", "program": "VASP 6.6.1, with our DFT code for the band edges and the permittivity, and pydefect 0.10.1 for the correction"}, "notes": ["Charges from +2 to −4 were calculated, in a supercell of 80 atoms whose images lie 11.4 Å apart. There, at one mean-value k-point, away from Γ, VASP relaxed 26 defect structures with PBEsol, and then, with r²SCAN, the best at each charge that the defect held. A relaxation stops, often at its first step in the second functional, once it is predicted to gain under 4 meV more in the first or 8 meV in the second, and that gain is counted. One that runs out of steps may have up to 50 meV left. The size correction (after Kumagai and Oba) uses a static permittivity of 21 to 23 by axis.", "The remaining notes are on the crystal's structure and ground state.", "In our tests on compounds of Rh, Ir, Pd, Pt or Au with oxygen or a halogen, the gap in r²SCAN was typically 30 to 50% narrower than HSE06's, which may itself be too wide."], "caution": "Some of these results are doubtful; see the notes after them.", "values": {"host_band_gap_eV": 3.63, "stable_charges": [0, -1, -2], "further_charges_may_be_stable": true, "transition_levels": [{"charges": "0/-1", "above_valence_band_eV": 2.1, "below_conduction_band_eV": 1.53}, {"charges": "-1/-2", "above_valence_band_eV": 2.26, "below_conduction_band_eV": 1.37}], "formation_energy_with_fermi_level_at_valence_band_top_eV": {"0": 0.05, "-1": 2.15, "-2": 4.41}, "formation_energy_with_fermi_level_in_mid_gap_eV": 0.05, "growth_for_these_energies": {"favours_the_defect": "most", "chemical_potentials_from_elements_at_0_K_eV": {"Rh": -1.09, "Y": -8.03}, "in_equilibrium_with": ["the phases into which the crystal would decompose, in its place", "solid La₂O₃ from the Materials Project", "solid Y₂O₃ from the Materials Project", "solid LaRhO₃ from the Materials Project"]}, "unpaired_electrons": {"0": 0, "-1": 1, "-2": 2}, "capture_of_a_carrier": {"charge_before": -1, "captures": "hole", "zero_phonon_line_eV": 2.1, "relaxation_energy_eV": 0.67, "mean_phonon_energy_meV": 40, "huang_rhys_factor": 16.7, "classical_barrier_to_nonradiative_capture_eV": 0.76, "emission_peak_if_radiative_eV": 1.43, "emission_width_at_300_K_eV": 0.48}}, "structure": {"cell": {"a": 5.712, "b": 5.904, "c": 9.88, "beta": 124.25}, "sites": [["La", "4e", 0.2673, 0.0536, 0.7509], ["Y", "2a", 0, 0, 0], ["Rh", "2d", 0.5, 0, 0.5], ["O", "4e", 0.1536, 0.0382, 0.2612], ["O", "4e", 0.2649, 0.6949, 0.0554], ["O", "4e", 0.3678, 0.2098, 0.0563]], "relaxed_in": "r²SCAN", "starting_structure": "a calculated one from the Alexandria database"}, "ground_state": {"method": "r²SCAN", "program": "our DFT code", "energy_above_hull_meV_per_atom": 32, "magnetic_order": "none"}, "notes_on_the_results": {"notes": ["Aligned by the mean electrostatic potential, HSE06's valence-band top lies 0.99 eV below r²SCAN's, and its conduction-band bottom 0.57 eV above r²SCAN's, whose gap is 2.07 eV with the supercell's settings. Unless it is said below, a deep level stays put while those edges move, so its depth changes by that edge's shift.", "At a charge of 0, it has 6 O at 2.12 Å, where Y had 6 O at 2.22 Å. At a charge of −1, with one unpaired electron and 71% of the atoms' spin on one Rh, it has 6 O at 2.14 to 2.31 Å, where Y had 6 O at 2.22 Å. At a charge of −2, with two unpaired electrons and 70% of the atoms' spin on one Rh, it has 6 O at 2.23 to 2.29 Å, where Y had 6 O at 2.22 Å. At a charge of −3, with one unpaired electron and 78% of the atoms' spin on two Rh, it has 6 O at 2.17 to 2.33 Å, where Y had 6 O at 2.22 Å. At a charge of −4, with two unpaired electrons and 75% of the atoms' spin on two Rh, it has 4 O at 2.05 to 2.13 Å, where Y had 6 O at 2.22 Å (of which 2 O are now 2.54 to 2.58 Å away), and lies 0.4 Å off the site. At a charge of +1 the defect has the localised hole. 65% of its orbital is on one Rh, with 7% on one O nearby. The Rh's 6 bonds to O, of 2.06 to 2.15 Å, shorten by between 0.02 and 0.08 Å.", "These energies put the crystal 32 meV per atom above its competing phases of other formulas, so it is taken as level with them, which narrows the chemical potentials' range or fixes them.", "At a charge of −1 the defect can capture a hole from the valence-band top, which frees 2.10 eV. The atoms then move, by 2.3 amu^½ Å in mass-weighted distance, and give 0.67 eV to phonons, so the emission peaks at 1.43 eV. Of that relaxation, 0.23 eV is the correction for the cell's size, mostly for the ions' polarisation beyond it. The motion and its forces are only those within the cell. By the forces that set off that motion, the phonons' mean energy is 40 meV, and so the Huang–Rhys factor is 17. That makes the band 0.39 eV wide at half its height in the cold, and 0.48 eV at 300 K. The two states' parabolas cross 0.76 eV up, which is the classical barrier to capture without light. Any error in HSE06's gap passes into these energies. Stiff modes rule the phonons' mean energy, so the Huang–Rhys factor is a lower bound. This isn't the light of a transition within Rh's own d or f shells, which wasn't calculated. The hole is taken from its band's edge, though by this method it first traps itself in this crystal, by 0.46 eV, which would lower the zero-phonon line by as much. In our tests in GaN, this method's emission peaks were 0.15 to 0.9 eV too low.", "Where Rh has a partly filled d or f shell, its levels are less sure, since r²SCAN misplaces such a shell. The spin isn't settled, since with three unpaired electrons the charge of −3 lies only about 0.07 eV higher than with one.", "At a charge of −3, but for the move of the conduction-band bottom to HSE06's, electrons are bound hardly more deeply than in the perfect crystal, if at all, and may lie on the host. So that charge isn't counted. A hole traps itself beside it by 0.36 eV, and in the perfect crystal by 0.46 eV, so the defect hardly binds it, and the energy and levels at a charge of +1 aren't counted. Whether a charge more negative than −2 is stable isn't known, since that turns on an energy that this method can't give.", "These numbers aren't settled, and are only for information. With the Fermi level at the valence-band top, the formation energy came out at −0.30 eV at a charge of +1, 7.54 eV at −3 and 10.79 eV at −4. A localised carrier's energy is from an orbital of the distorted cell without it, and moves with its band edge from r²SCAN to HSE06. Counted from the valence-band top, the runs put the level (+1/0) at 0.36 eV, the level (−2/−3) at 3.13 eV and the level (−3/−4) at 3.25 eV.", "O₂ is taken as no richer than at 1000 K and 1 bar, and all else is at 0 K. With the Fermi level less than 1.48 eV below the conduction-band bottom its energy is below zero, so it would form until it had pushed the Fermi level back.", "The charge −1 is stable by only 0.08 eV, which is within this method's error, so it may not be stable at all. Each charge's spin was chosen at a k-point that splits degenerate levels, and in PBEsol unless another came close there, so a higher one may be the true one. An electron that might trap itself beside it wasn't sought. Only the nearest neighbours are listed, so longer bonds may be left out. In such a compound of Rh, HSE06's gap may be too wide as well as too narrow, and the levels' depths err with it. The edges' error also passes into the formation energies of charged states, and of those with a shallow or localised carrier."], "on_the_method": {"known_error": "This sort of defect wasn't checked systematically, but donors' levels deeper than 0.1 eV were 0.4 eV from measured ones on average, and anion vacancies' 0.6 eV; formation energies were 0.5 eV off for Schottky and Frenkel pairs, nearly all in halides, and a like calculation of neutral oxygen vacancies was 0.8 eV off."}}, "run_times": {"this_property": ["Our DFT code, r²SCAN single point (20 atoms, 36 k-points): 19 s on 4 vCPUs (Intel Xeon).", "Our DFT code, HSE06 single point with band energies (20 atoms, 36 k-points, bands at 6 k-points): 3.5 min on 16 vCPUs (Intel Xeon).", "Our DFT code, r²SCAN single point with band energies (20 atoms, 80 k-points, bands at 4 k-points): 24 s on 4 vCPUs (Intel Xeon).", "Our DFT code, r²SCAN DFPT Γ-point phonons, permittivity and Born charges with their ground state (20 atoms, 60 k-points, further k-points of its own for the field's response): 96 s on 16 vCPUs (Intel Xeon).", "pydefect, finite-size charge corrections, 35 runs: 1 to 3 s each on 4 vCPUs, summing to 75 s.", "Its runs, timed or not, include those on the perfect crystal, and any on an element, but not those behind its hull of competing phases."]}}